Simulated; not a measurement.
{"formula": "ScInO3", "space_group": "R-3", "property": "point defect", "of": {"defect": "O vacancy"}, "method": {"name": "r²SCAN supercell at one k-point, searched from several starting structures in PBEsol, corrected for its size, and set against HSE06's band edges", "program": "VASP 6.6.1, with our DFT code for the band edges and the permittivity, and pydefect 0.10.1 for the correction", "known_error": "Seven anion vacancies' levels were 0.6 eV from measured ones on average; formation energies were 0.5 eV off for Schottky and Frenkel pairs, nearly all in halides, and a like calculation of neutral oxygen vacancies was 0.8 eV off."}, "notes": ["Charges from +2 to 0 were calculated, in a supercell of 60 atoms whose images lie 9.6 Å apart. There, at one mean-value k-point, away from Γ, VASP relaxed six defect structures with PBEsol, and then, with r²SCAN, the best at each charge that the defect held. A relaxation stops, often at its first step in the second functional, once it is predicted to gain under 4 meV more in the first or 8 meV in the second, and that gain is counted. One that runs out of steps may have up to 50 meV left. The size correction (after Kumagai and Oba) uses a static permittivity of 14.4 to 16.0 by axis.", "The remaining notes are on the crystal's structure and ground state.", "The gap in r²SCAN is typically 20 to 30% too narrow, by our tests."], "caution": "Some of these results are doubtful; see the notes after them.", "structure": {"cell": {"a": 5.418, "c": 14.408}, "sites": [["Sc", "6c", 0, 0, 0.1455], ["In", "6c", 0, 0, 0.3579], ["O", "18f", 0.0082, 0.3029, 0.7519]], "relaxed_in": "r²SCAN", "starting_structure": "a calculated one from the Open Quantum Materials Database"}, "values": {"host_band_gap_eV": 4.88, "stable_charges": [2, 1, 0], "further_charges_may_be_stable": true, "transition_levels": [{"charges": "+2/+1", "above_valence_band_eV": 2.72, "below_conduction_band_eV": 2.15}, {"charges": "+1/0", "above_valence_band_eV": 2.82, "below_conduction_band_eV": 2.06}], "formation_energy_with_fermi_level_at_valence_band_top_eV": {"+2": -3.63, "+1": -0.91, "0": 1.91}, "formation_energy_with_fermi_level_in_mid_gap_eV": 1.24, "growth_for_these_energies": {"favours_the_defect": "most", "chemical_potentials_from_elements_at_0_K_eV": {"O": -3.07}, "in_equilibrium_with": ["the phases into which the crystal would decompose, in its place", "solid In₂O₃ from the Materials Project", "solid InO from Alexandria"]}, "opposite_growth": {"chemical_potentials_from_elements_at_0_K_eV": {"O": -1.1}, "in_equilibrium_with": ["the phases into which the crystal would decompose, in its place", "O₂ gas at 1000 K and 1 bar"], "adds_to_formation_energy_eV": 1.97}, "unpaired_electrons": {"+2": 0, "+1": 1, "0": 0}, "capture_of_a_carrier": {"charge_before": 1, "captures": "hole", "zero_phonon_line_eV": 2.72, "relaxation_energy_eV": 1.06, "mean_phonon_energy_meV": 44, "huang_rhys_factor": 24.0, "classical_barrier_to_nonradiative_capture_eV": 0.65, "emission_peak_if_radiative_eV": 1.66, "emission_width_at_300_K_eV": 0.61}}, "ground_state": {"method": "r²SCAN", "program": "our DFT code", "energy_above_hull_meV_per_atom": 37, "magnetic_order": "none"}, "notes_on_the_results": {"notes": ["Aligned by the mean electrostatic potential, HSE06's valence-band top lies 0.70 eV below r²SCAN's, and its conduction-band bottom 0.27 eV above r²SCAN's, whose gap is 3.91 eV with the supercell's settings. Unless it is said below, a deep level stays put while those edges move, so its depth changes by that edge's shift.", "At a charge of +2, its 2 nearest Sc (at first 2.07 to 2.19 Å away) move about 0.25 Å outwards, and its 2 nearest In (at first 2.13 to 2.26 Å away) move about 0.2 Å outwards. At a charge of +1, with one unpaired electron and 30% of the atoms' spin on one In, its 2 nearest Sc (at first 2.07 to 2.19 Å away) move about 0.15 Å outwards, and its 2 nearest In (at first 2.13 to 2.26 Å away) move by under 0.05 Å on average. At a charge of 0, its 2 nearest Sc (at first 2.07 to 2.19 Å away) move about 0.1 Å outwards, and its 2 nearest In (at first 2.13 to 2.26 Å away) move by up to 0.4 Å inwards.", "These energies put the crystal 37 meV per atom above its competing phases of other formulas, so it is taken as level with them, which narrows the chemical potentials' range or fixes them.", "At a charge of +1 the defect can capture a hole from the valence-band top, which frees 2.72 eV. The atoms then move, by 3.8 amu^½ Å in mass-weighted distance, and give 1.06 eV to phonons, so the emission peaks at 1.66 eV. Of that relaxation, 0.35 eV is the correction for the cell's size, mostly for the ions' polarisation beyond it. The motion and its forces are only those within the cell. By the forces that set off that motion, the phonons' mean energy is 44 meV, and so the Huang–Rhys factor is 24. That makes the band 0.51 eV wide at half its height in the cold, and 0.61 eV at 300 K. The two states' parabolas cross 0.65 eV up, which is the classical barrier to capture without light. Any error in HSE06's gap passes into these energies. Stiff modes rule the phonons' mean energy, so the Huang–Rhys factor is a lower bound. The hole is taken from its band's edge, though by this method it first traps itself in this crystal, by 0.43 eV, which would lower the zero-phonon line by as much. In our tests in GaN, this method's emission peaks were 0.15 to 0.9 eV too low.", "No run was made at a negative charge, since the search stops where PBEsol shows no level of the defect's own for more electrons, so such a state isn't ruled out.", "O₂ is taken as no richer than at 1000 K and 1 bar, and all else is at 0 K. With the Fermi level less than 1.82 eV above the valence-band top its energy is below zero, so it would form until it had pushed the Fermi level back.", "The charge +1 is stable by only 0.05 eV, which is within this method's error, so it may not be stable at all. HSE06 often makes so wide a gap too narrow, by a few tenths of an eV or, in the widest, by over 2 eV, so levels may lie further from one edge or both than is given, and one just inside the true gap may be missed. The edges' error also passes into the formation energies of charged states, and of those with a shallow or localised carrier."]}, "run_times": {"this_property": ["Our DFT code, r²SCAN single point (10 atoms, 98 k-points): 6 s on 4 vCPUs (Intel Xeon 6975P-C).", "Our DFT code, HSE06 single point with band energies (10 atoms, 50 k-points, bands at 2 k-points): 25 s on 16 vCPUs (AMD EPYC).", "Our DFT code, r²SCAN single point with band energies (10 atoms, 196 k-points, bands at 4 k-points): 4 s on 4 vCPUs (AMD EPYC 9R45).", "Our DFT code, r²SCAN DFPT Γ-point phonons, permittivity and Born charges with their ground state (10 atoms, 98 k-points, further k-points of its own for the field's response): 34 s on 4 vCPUs (Intel Xeon Platinum 8488C).", "pydefect, finite-size charge corrections, 8 runs: 2 to 4 s each on 4 vCPUs (AMD EPYC), summing to 22 s.", "Its runs, timed or not, include those on the perfect crystal, and any on an element, but not those behind its hull of competing phases."]}}